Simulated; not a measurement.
{"formula": "Ba2Ni7F18", "space_group": "P-1", "property": "lattice thermal conductivity", "of": {"temperature_K": 600}, "method": {"name": "the phonons' Boltzmann equation with three-phonon, four-phonon and isotope scattering but none by spins, and wave-like tunnelling between branches, on forces from r²SCAN+U", "program": "The DFT code, phono3py 4.13 and FourPhonon 1.3, with our own scripts for the force constants", "known_error": "In our tests near 300 K, some in PBEsol, crystals that were too anharmonic for this method or had imaginary modes came out at 0.3 to 4 times the measured value."}, "notes": ["The forces are those of the ferrimagnetic state that was calculated, at 0 K. Heat that the spins carry is left out, and so is their scattering of phonons. That scattering would lower the lattice's part, above all where the spins are disordered. In our test at 300 K, MnF₂, MnO and MnTe, and NiO and Fe₂O₃ with a U, came out at 0.7 to 1.4 times their measured conductivities, but Cr₂O₃ at 3.4 times.", "Wavevectors q are in the reciprocal axes of the conventional cell.", "The remaining notes are on the crystal's structure and ground state.", "In our tests on five chlorides and bromides, the gap in r²SCAN with a U was up to 1.5 eV too narrow. We have tested no fluoride, whose gap may be several eV too narrow.", "r²SCAN+U can choose the wrong magnetic order, or give one to a crystal that really has none."], "caution": "Some of these results are doubtful; see the notes after them.", "values": {"conductivity_W_per_m_K": null}, "structure": {"cell": {"a": 6.922, "b": 7.225, "c": 7.446, "alpha": 94.44, "beta": 93.24, "gamma": 115.76}, "sites": [["Ba", "2i", 0.3132, 0.6928, 0.1339], ["Ni", "1a", 0, 0, 0], ["Ni", "2i", 0.1818, 0.3848, 0.6962], ["Ni", "2i", 0.1903, 0.8769, 0.6823], ["Ni", "2i", 0.3948, 0.2786, 0.3825], ["F", "2i", 0.0807, 0.2833, 0.929], ["F", "2i", 0.0964, 0.1249, 0.2602], ["F", "2i", 0.0986, 0.6055, 0.7796], ["F", "2i", 0.1084, 0.7717, 0.4257], ["F", "2i", 0.283, 0.0077, 0.9436], ["F", "2i", 0.2953, 0.1754, 0.6212], ["F", "2i", 0.318, 0.5128, 0.4727], ["F", "2i", 0.4802, 0.5615, 0.8232], ["F", "2i", 0.4957, 0.9224, 0.6812]], "relaxed_in": "r²SCAN+U (U = 2.4 eV on Ni)", "starting_structure": "a measured one from the Crystallography Open Database"}, "ground_state": {"method": "r²SCAN+U", "program": "dft", "energy_above_hull_meV_per_atom": 0, "magnetic_order": "ferrimagnetic"}, "notes_on_the_results": {"notes": ["The conductivity isn't settled, since in displacements as large as thermal motion's at 600 K the cubic forces are 30.1% of the harmonic ones, and we trust force constants of the lattice at rest only up to 30%. Its phonons' widths are on average 4.8% of their frequencies. The fitted force constants give no imaginary phonon.", "The solution itself came to 1.77 W/(m K), as a mean over directions. That and the figures below may be far off, and count as no values. In our tests, crystals that were too anharmonic mostly came out at 0.4 to 0.9 times their measured conductivities, but CuI at 4 times. The force constants were fitted to the forces in 142 randomly displaced supercells, with Born charges found by perturbation theory with PBEsol+U, on the crystal as relaxed in that, with a U of 6.2 eV on Ni.", "By direction, the solution came to 1.72 W/(m K) along a, 1.81 along b and 1.78 along c, and its principal values are 1.56, 1.81 and 1.93. The lowest lies 41° from the normal to b and c.", "The heat capacity is 3.22 MJ/(m³ K). In displacements as large as classical thermal motion's, the cubic forces are 30% of the harmonic ones. The strongest bonds set that figure, which says little of a loosely held atom. Over all the modes, most of which carry little heat, the phonons' widths are on average 4.8% of their frequencies. Four-phonon collisions make 11% of the scattering of those that carry the heat.", "Half of the heat is carried by phonons below 47 cm⁻¹, and nine tenths below 171, in a spectrum that reaches 542. Half is carried by free paths of over 14 nm, in modes that hold 0.45% of the heat capacity. Half is carried by phonons that are faster than 2.5 km/s, and half by those that live longer than 4.4 ps. These medians follow whichever modes still carry the heat, so more scattering can raise them.", "By frequency, in steps of 50 cm⁻¹ from zero, the shares of the heat are 53, 29, 6, 3, 2 and 1%, with 5% above 300. By branch, counted from the lowest at each wavevector, the first 6 carry 27, 28, 22, 2, 1 and 1%, and the other 75 together 19%.", "These are the 8 modes with the largest shares of the heat on this mesh of 245 wavevectors, each with its number of equivalent wavevectors, its frequency, speed and lifetime, and their joint share: branch 3 at q = (1/7, 0, 0), ×2, 39 cm⁻¹, 4.9 km/s, 8.3 ps, 2.9%; branch 3 at q = (0, 1/7, 0), ×2, 38 cm⁻¹, 4.9 km/s, 8.5 ps, 2.8%; branch 3 at q = (1/7, −1/7, 0), ×2, 42 cm⁻¹, 5.1 km/s, 7.5 ps, 2.8%; branch 3 at q = (0, 0, 1/5), ×2, 43 cm⁻¹, 4.7 km/s, 6.5 ps, 2.7%; branch 1 at q = (0, 1/7, 0), ×2, 21 cm⁻¹, 2.8 km/s, 24 ps, 2.5%; branch 2 at q = (1/7, 0, 0), ×2, 22 cm⁻¹, 2.9 km/s, 19 ps, 2.2%; branch 2 at q = (1/7, −1/7, 0), ×2, 23 cm⁻¹, 2.9 km/s, 17 ps, 2.0%; branch 2 at q = (0, 1/7, 0), ×2, 22 cm⁻¹, 3.0 km/s, 16 ps, 1.9%. The modes nearest Γ also stand for the longer waves that the mesh misses, so their shares, and those of the lowest frequencies, depend on the mesh.", "It would be 9% higher without four-phonon scattering, the same with one isotope of each element, and the same by relaxation times. Tunnelling between modes gives 34% of it, or 0.60 W/(m K), which is left out of the shares of the heat above. Our own correction for the longest sound waves, which phono3py's mesh samples poorly, gives 12% of the conductivity. In grains of 100 nm, whose walls scatter every phonon, it is 1.56 W/(m K), or 88% as much. That includes 0.60 W/(m K) of tunnelling, which was calculated again with the walls' scattering added to the modes' widths. Of the heat in those grains, tunnelling aside, half is carried below 54 cm⁻¹ and nine tenths below 198, and the lowest three branches carry 73%. With tunnelling, the conductivity within such a grain is 1.51 W/(m K) along a, 1.60 along b and 1.60 along c. Tunnelling isn't calculated again for the mean values without four-phonon scattering and with one isotope of each element, but is held at 0.60 W/(m K).", "By the fitted force constants, the lowest optical mode at Γ is 77 cm⁻¹, with 90% of its kinetic energy on Ba; and the lowest mode of the waves that double the cell, at q = (0, 0, 1/2), is 57 cm⁻¹, with 51% of its kinetic energy on Ba, 26% on Ni and 23% on F. A mode can be low because its atoms are heavy, so these shares needn't show which atom is held most loosely.", "At 600 K its phonons are strongly damped. Heat then also shifts their frequencies, which is left out, and can change the value by a third or more.", "A separate calculation of its harmonic spectrum, by frozen waves, found no imaginary mode at its own wavevectors."]}, "run_times": {"this_property": ["Drawing of randomly displaced supercells: 6 s on 4 vCPUs (AMD EPYC).", "r²SCAN+U single point, 146 runs (spin-polarised): from 15 s (81 atoms, 4 k-points) to 1.8 min (135 atoms, 2×2×2 k-mesh) on 16 vCPUs (AMD EPYC), summing to 1.7 h.", "PBEsol+U single point, 2 runs (27 atoms, spin-polarised): 14 s (36 k-points) and 35 s (120 k-points) on 16 vCPUs (AMD EPYC).", "PBEsol+U relaxation (27 atoms, 36 k-points, spin-polarised, 4 steps): 23 s on 16 vCPUs (AMD EPYC).", "PBEsol+U single point with band energies, 2 runs (27 atoms, 120 k-points, spin-polarised): 63 s (bands at 82 k-points) and 69 s (bands at 142 k-points) on 16 vCPUs (AMD EPYC).", "PBEsol+U DFPT permittivity and Born charges with their ground state (27 atoms, 36 k-points, further k-points of its own for the field's response, spin-polarised): 2.9 min on 16 vCPUs (AMD EPYC).", "phono3py and FourPhonon, phonon Boltzmann transport with three-phonon scattering and randomly sampled four-phonon processes, after a fit of force constants to given forces (27 atoms, 245 three-phonon q-points): 31 min on 16 vCPUs (AMD EPYC).", "Together these used 37 vCPU-hours."]}}